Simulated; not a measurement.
{"formula": "Fe2TiO4", "space_group": "Imma", "property": "the elastic constants, and the bulk, shear and Young's moduli, in HSE06+D3", "method": {"name": "small strains in HSE06, starting from the crystal as relaxed in HSE06+D3", "program": "dft", "run_in": "HSE06+D3", "in_general": "The crystal is relaxed in HSE06, with D3 dispersion if its ground state is in HSE06+D3 or has layers, chains or molecules, and strained slightly along each independent direction, in its magnetic order. Each cell's atoms are relaxed on a coarse k-mesh, and r²SCAN's change of stress on a fine one corrects for that, except in magnetic, correlated or nearly gapless insulators. The moduli are Hill's means at 0 K. The DFT code relaxes the crystal and each strained cell's atoms, and gives the stresses. Our own scripts combine them and fit the constants.", "caveats": ["The real crystal is a cubic inverse spinel, with Ti and Fe mixed on the octahedral sites. This is an ordered model of it, in Imma, whose a and b axes lie at 45° to the cube's."]}, "caution": "Some of these results are doubtful; see the notes after them.", "values": {"bulk_modulus_in_HSE06+D3_in_GPa": null, "shear_modulus_in_HSE06+D3_in_GPa": null, "Young's_modulus_in_HSE06+D3_in_GPa": null}, "structure": {"cell": {"a": 5.801, "b": 5.909, "c": 8.827}, "sites": [["Fe", "4c", 0.25, 0.25, 0.25], ["Fe", "4e", 0, 0.25, 0.6372], ["Ti", "4a", 0, 0, 0], ["O", "8h", 0, 0.004, 0.218], ["O", "8i", 0.2264, 0.25, 0.0032]], "relaxed_in": "HSE06+D3", "starting_structure": "a guess, made by putting its elements into the structure of NiFe2O4 from the Materials Project"}, "notes_on_the_results": {"notes": ["There are no reliable elastic constants in HSE06+D3. A strained cell lies 1.9 meV per atom lower than it would if its stress were linear in the strain, so the stresses give no reliable elastic constants. That can happen where a strain lets an open shell's orbitals or spins settle into another state, or where the crystal is near an instability.", "A linear fit to the stresses all the same gives, in GPa, C₁₁ = 228, C₁₂ = 94.1, C₁₃ = 158, C₂₂ = 334, C₂₃ = 134, C₃₃ = 253, C₄₄ = 68.0, C₅₅ = 62.6, C₆₆ = −11.3 (atoms relaxed under strains of about 1%, x along a and y in the plane of a and b). By those the crystal would be mechanically unstable. These numbers may be far off, and don't count as results."], "on_the_method": {"caveats": ["D3's coefficients change steeply with this crystal's size, which may have given it a false cell, energy, modulus or magnetic order."]}}, "run_times": {"this_calculation": ["HSE06+D3 relaxation in a fixed cell for the elastic constants, 7 runs (14 atoms, 75 k-points, spin-polarised): from 2.3 min (1 step) to 54 min (10 steps) on 16 vCPUs, summing to 2.8 h."]}}